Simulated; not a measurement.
{"fragment": "SiHCl", "formula": "SiHCl", "face": "C54-TiSi₂(131)", "about": "Part of a network of reactions for the thermal atomic layer deposition of TiSi2 on itself. The slab was cut from the crystal at rev-vdW-DF2's lattice (a = 4.805, b = 8.267, c = 8.541 Å), and is 7.5 Å thick, with its lowest 50% of atoms held and Si and Ti outermost. In rev-vdW-DF2 its surface energy is 10% above that of the lowest face that was tried, (111), at chemical potentials midway between those of the film's equilibria with its two neighbouring solids. In rev-vdW-DF2's tests of this slab with Cl, CO and an adatom, a finer k-mesh than the energies' moved an energy of adsorption by up to 0.01 eV (0.8%), a wider cell (where the site was the same) by 0.008 eV (0.5%), and more held layers by 0.01 eV (0.7%), where the percentages are of those energies' mean size. By rev-vdW-DF2's static energies this ending would take up more Si even at the film's Si-poor limit, so a lone fragment here binds to a face that would probably be partly covered. The film is taken to be this form of the crystal, though it may grow in another, or be amorphous.", "method": "Plane-wave PAW DFT. rev-vdW-DF2 made the structures and vibrations, from starts that learned potentials proposed, and r²SCAN+rVV10, optB88-vdW and RPBE are single points on those structures. optB88-vdW is close kin to rev-vdW-DF2, so their agreement shows little, and RPBE has no dispersion, so it binds large fragments too weakly. A star marks what is adsorbed. Each fragment is alone in its cell on a clean face, where a film that grows is crowded and rough. Energies are electronic, with no zero-point energy unless they say so. The slab is Ti24Si48, with its lowest 36 atoms held, in a cell of 1.11 nm² by 22.5 Å, with a dipole correction. Its k-mesh is 2×2 shifted for structures and 3×3 shifted for energies, which are extrapolated from a Gaussian smearing of 0.2 eV. Each energy had a search for lower electronic states. rev-vdW-DF2's also tested for a magnet, and the other methods have spin only where it found one. Free molecules and solids were relaxed in rev-vdW-DF2 too, in cells and meshes of their own, and each method has one cutoff for them and the slab. Atoms count as bonded within 1.22 times the sum of their covalent radii plus 0.1 Å, and hollows of different stacking aren't told apart. Wavenumbers are with the slab held still, so by the reduced mass the stretch of a bond to one of its atoms is too low, by up to about half where that atom is much the lighter.", "search": "The learned potential PET-MAD relaxed 40 starts, which were made by docking it at random sites. It then tried 16 changes to the lowest. Another learned potential relaxed 96 more starts. DFT relaxed 3 of the proposed structures.", "known_errors": ["Against 9 binding energies of H, O and small molecules on Ru, Rh and Ir, derived from measurements, the mean absolute error was 0.33 eV (29% of the mean size) in rev-vdW-DF2, 0.49 (43%) in r²SCAN+rVV10, 0.33 (29%) in optB88-vdW and 0.29 (25%) in RPBE. In rev-vdW-DF2, all of them were too strong. RPBE's error is mostly that of NH₃ and two alkanes, which it binds too weakly or not at all. In rev-vdW-DF2, 7 differences between them of over 0.2 eV (0.61 on average) were 25% off, and 100% had the right sign. So rev-vdW-DF2 missed our pass mark (0.2 eV and 25%, with differences under 50% off and 85% right in sign). Trends between faces are barely tested. No measured case had a halogen, a precursor or a large ligand, or was on Mo or a compound.", "A random 75 early fragments were searched again, about three times as hard and from another seed. In rev-vdW-DF2 that found a state over 0.1 eV lower (3% of a mean formation energy) in 6 of them, by at most 0.8 eV. The larger ones among them had had about 50 to 65 starts on PET-MAD, where later ones have 112."], "first_starts_that_became_something_else_on_PET-MAD": {"SiH* + Cl*": 13}, "formation_energy_eV": {"reaction": "SiH4(g) + HCl(g) → SiHCl* + 2 H2(g)", "rev-vdW-DF2": -2.4, "r²SCAN+rVV10": -2.53, "optB88-vdW": -2.31, "RPBE": -1.66, "range": "0.87 eV, 39% of their mean size (0.22 eV without RPBE)", "signs": "agree"}, "in_rev-vdW-DF2": {"bonded": "Si to 3 Si and 2 Ti; Cl to 1 Ti", "bonds_to_the_slab_Å": {"Si1–Si(s)": [2.35, 2.35, 2.5], "Si1–Ti(s)": [2.65, 2.8], "Cl3–Ti(s)": [2.5]}, "own_bonds_Å": {"Si1–H2": 1.59, "Si1–Cl3": 2.32}, "bader_charge_e": -0.61, "bader_charges_e": {"Si1": 0.69, "H2": -0.62, "Cl3": -0.68}, "work_function_eV": {"clean": 4.38, "with_it": 4.6}, "d_band_centre_of_the_bonded_atoms_when_clean_eV": 0.95, "largest_move_of_a_slab_atom_Å": 0.21, "wavenumbers_cm-1": "74 88 195 268 301 320 459 760 1603", "poses_and_their_eV_above_it_on_the_structures_mesh": [["Si to 3 Si and 2 Ti; Cl to 1 Ti", 0.0], ["Si to 3 Si and 2 Ti; H to 1 Ti; Cl to 1 Ti", 0.05], ["Si to 1 Si and 2 Ti; Cl to 1 Ti", 0.43]], "structure_Å": "Si1 0.00 0.00 0.98; H2 -0.56 -1.20 1.86; Cl3 1.78 0.43 2.40; Si(s) 1.09 -1.14 -0.76; Si(s) -1.90 0.13 -0.64; Si(s) -0.16 2.12 -0.04; Ti(s) 2.49 0.87 0.04; Ti(s) -1.10 -2.20 0.01"}, "run_times": ["a search for a fragment's poses with the learned potential PET-MAD (75 atoms): 163 s on 16 vCPUs (AMD EPYC).", "relaxations with a learned potential, and not DFT (75 atoms): 8 s on one shared H100.", "rev-vdW-DF2 relaxation of a slab, 4 runs (72 to 75 atoms): 31 to 63 s each on 16 vCPUs (AMD EPYC, Intel Xeon).", "rev-vdW-DF2 single point on a slab, with a search for lower electronic states, 3 runs (72 to 75 atoms): 17 to 554 s each on 16 vCPUs (AMD EPYC, Intel Xeon).", "r²SCAN+rVV10 single point on a slab, with a search for lower electronic states, 2 runs (72 to 75 atoms): 97 to 315 s each on 16 vCPUs (AMD EPYC, Intel Xeon).", "optB88-vdW single point on a slab, with a search for lower electronic states, 2 runs (72 to 75 atoms): 31 to 41 s each on 16 vCPUs (AMD EPYC).", "RPBE single point on a slab, with a search for lower electronic states, 2 runs (72 to 75 atoms): 38 to 43 s each on 16 vCPUs (Intel Xeon).", "rev-vdW-DF2 force constants of an adsorbate by finite differences in the DFT code (75 atoms): 329 s on 16 vCPUs (Intel Xeon)."]}